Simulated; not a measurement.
{"formula": "MgNi3B2", "space_group": "P6_422", "property": "phonon-limited electrical resistivity", "method": {"name": "Harmonic phonons and their coupling to the electrons by linear response in r²SCAN, without spin–orbit coupling, and then the Boltzmann equation, whose result our own script scales to the converged plasma energy", "program": "dft", "known_error": "In our tests it gave 0.35 to 1.6 times the measured resistivities of 37 compounds, and typically 0.85 times."}, "notes": ["The mesh of phonons stands for a supercell 15 Å wide. The electrons' smearing of 0.4 eV, with which the phonons were calculated, can hide a weak charge-density wave. For the sums over the Fermi surface, the phonons and their coupling were interpolated onto a much denser mesh.", "The resistivity that is given without an axis is the inverse of the conductivity's mean over directions, the mean free path is a mean too, and the plasma energy a root mean square.", "In our tests on 20 superconductors, λ in r²SCAN was typically 1.5 times the value inferred from experiment."], "caution": "Some of these results are doubtful; see the notes after them.", "structure": {"cell": {"a": 4.843, "c": 8.693}, "sites": [["Mg", "3a", 0, 0, 0], ["Ni", "3d", 0.5, 0, 0.5], ["Ni", "6f", 0.5, 0, 0.2076], ["B", "6i", 0.3868, 0.7736, 0]], "relaxed_in": "r²SCAN", "starting_structure": "a calculated one from the Materials Project"}, "values": {"resistivity_300K_microohm_cm": 33, "resistivity_by_axis_300K_microohm_cm": {"a": 43, "c": 22}, "resistivity_rise_300K_percent_per_K": 0.43, "resistivity_77K_microohm_cm": 3.3, "resistivity_of_8nm_wire_along_best_of_three_axes_300K_microohm_cm": 43, "current_weighted_mean_free_path_300K_nm": 15, "drude_lifetime_300K_fs": 49, "electronic_thermal_conductivity_by_wiedemann_franz_300K_W_per_m_K": 22, "plasma_energy_eV": 1.7, "plasma_energy_by_axis_eV": {"a": 1.4, "c": 2.2}, "root_mean_square_fermi_speed_1e6_m_per_s": 0.26, "states_of_both_spins_at_fermi_level_per_eV_per_atom": 0.17, "electron_phonon_coupling_lambda": 0.1, "transport_electron_phonon_coupling": 0.1, "phonon_energy_below_which_half_of_the_transport_coupling_lies_meV": 26, "phonon_energy_below_which_half_of_the_resistivity_at_77K_lies_meV": 19}, "ground_state": {"method": "r²SCAN", "program": "dft", "energy_above_hull_meV_per_atom": 0, "magnetic_order": "none"}, "notes_on_the_results": {"notes": ["The ground state is a semimetal, whose bands overlap by under 0.5 eV, so the values depend strongly on where the functional puts the bands' edges. Two such crystals that we compared with measurements got only about a third of their measured resistivities.", "The density of states is averaged over much less than 0.1 eV, and a mean over that range differs from it.", "In μΩ cm, the resistivity is 1207 times the transport coupling, λ_tr, over the square of the plasma energy in eV, times 0.84 for how fully 300 K excites the phonons, and times 0.98 for the rest: the current favours the states that scatter least, and the bands change within kT of the Fermi level. The rise with temperature and the value at 77 K are by Ziman's formula, which at 77 K lay 10 to 80% above the full Boltzmann equation in our tests.", "The wire is a square one along c, the best of three directions at right angles, whose walls scatter every electron diffusely. Wires in other directions may differ: in our two tests on cubic metals, they gave up to 7% more in NiAl, and about twice as much in ReO₃.", "The mean free path isn't scaled to the converged plasma energy, and its convergence with the mesh for the Fermi surface wasn't checked. With an eighth of the points on the mesh for the Fermi surface, the resistivity comes out 2% lower, and changes by up to 3% along single directions, and the wire's differs by under 1%. The full mesh's density of states is within 3% of the converged one. The phonons' own mesh wasn't refined. At q = (0.5, 0, 0) and q = (0.5, 0, 0.5) in the reciprocal axes of the cell that is given, where a distortion would double the primitive cell, the phonons are merely interpolated, so an instability there could be missed."]}, "run_times": {"this_property": ["r²SCAN single point, 2 runs (18 atoms): 10 s (75 k-points) and 41 s (600 k-points) on 4 vCPUs.", "r²SCAN relaxation (18 atoms, 320 k-points, 3 steps): 11 s on 16 vCPUs (AMD EPYC).", "r²SCAN DFPT electron–phonon coupling with its ground state, Boltzmann resistivity and Eliashberg equations (18 atoms, 144 k-points, 18-point q-mesh, 3,888-point fine k- and q-mesh): 25 min on 60 vCPUs (Intel Xeon).", "Together these used 25 vCPU-hours."]}}